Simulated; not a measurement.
{"formula": "ThPuS2", "space_group": "R-3m", "property": "magnetic ground state among collinear orders", "method": {"name": "r²SCAN", "program": "dft", "known_error": "On compounds of Ce, Yb and the actinides in our tests, it told rightly whether a magnet has a net moment or is an antiferromagnet in 29 of 41, and gave moments to 30 of 43 that have no magnetic order."}, "notes": ["The moments are spins alone, and a site's is that within a sphere whose radius is about 0.4 of its atom's shortest bond.", "The values with spin–orbit coupling rest on a further run, with no atom moved and the spins started along c. All the others leave it out. A small change in an actinide's spin doesn't show that the coupling matters little.", "A partly filled 5f shell has several states in r²SCAN, and a calculation can end in one that is up to 0.1 eV per atom above the lowest, with another gap and another ranking of the magnetic orders. In our tests, r²SCAN's volumes for metals with moments on plutonium ran from 6% too small to 10% too large.", "The moments on plutonium are the spins alone, without the orbital moment, which opposes the spin and is usually as large or larger. The real moments on plutonium, and their order, may be quite different, and in many such metals they vanish. With five 5f electrons plutonium's real moment is about 1 μB at most, and with six it is zero, so a larger spin here doesn't mean a larger real moment.", "DFT can miss strong correlation in the 5f bands of plutonium, so the real states at the Fermi level may be quite different.", "r²SCAN can give a metal moments that are too large, or that the real one lacks, and can choose the wrong order."], "caution": "Some of these results are doubtful; see the notes after them.", "values": {"magnetic_order": "antiferromagnetic", "kind_of_order_is_decided_in_this_method": true, "net_moment_μB_per_formula_unit": 0.0, "site_moments_μB": {"Pu": [4.93, -4.93]}, "with_spin_orbit": {"sizes_of_spin_moments_μB": {"Pu": 4.69}}, "without_it_on_the_same_k_points": {"sizes_of_spin_moments_μB": {"Pu": 4.93}}, "list_of_orders": [{"order": "spins opposed in 2/3 of the Pu–Pu pairs at 3.99 Å, 2/3 at 6.91 Å and 1/3 at 7.03 Å", "energy_meV_per_magnetic_atom": -55}, {"order": "the ground state's order (spins opposed in 2/3 of the Pu–Pu pairs at 3.99 Å, 1/3 at 6.91 Å and 2/3 at 7.03 Å)", "energy_meV_per_magnetic_atom": -55}, {"order": "spins opposed in 2/3 of the Pu–Pu pairs at 3.99 Å, 2/3 at 6.91 Å and half at 7.03 Å", "energy_meV_per_magnetic_atom": -43}, {"order": "spins opposed in 2/3 of the Pu–Pu pairs at 3.99 Å, 2/3 at 6.91 Å and 2/3 at 7.03 Å", "energy_meV_per_magnetic_atom": -43}, {"order": "parallel spins", "energy_meV_per_magnetic_atom": 0}]}, "structure": {"cell": {"a": 4.026, "c": 19.573}, "sites": [["Th", "3a", 0, 0, 0], ["Pu", "3b", 0, 0, 0.5], ["S", "6c", 0, 0, 0.2476]], "relaxed_in": "r²SCAN", "starting_structure": "a calculated one from the Alexandria database"}, "ground_state": {"method": "r²SCAN", "program": "dft", "energy_above_hull_meV_per_atom": 16}, "notes_on_the_results": {"notes": ["By their coarse meshes of k-points, the list's energies can be several meV off.", "The crystal lies 16 meV per atom above another structure of this formula, one built by analogy with a form of ThUS₂, in space group P4/mmm.", "Spins are opposed in 2/3 of the Pu–Pu pairs at 4.03 Å.", "This is the lowest state found from 12 collinear starts. The list's distances and energies, per Pu, are from rougher runs with fewer k-points, on the structure relaxed from parallel spins. With the two compared states relaxed and with the full k-points, this state lies 12.0 meV per Pu below parallel spins. The order that is lowest in the list ends 1.0 meV per Pu above this one. The list leaves out further states, from −38 up.", "In its magnetic order, a distortion strains the crystal by up to 0.5% and shifts atoms by up to 0.03 Å, which is averaged out in the structure that is given. Before that averaging, Pu has 6 S (2 at 2.79, 2 at 2.81 and 2 at 2.83 Å).", "The list's differences are far larger than the final runs', so its states probably have other fillings of the orbitals, and those differences aren't couplings of the spins."]}}